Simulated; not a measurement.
{"formula": "Ta6VW5", "space_group": "Immm", "property": "orbital make-up of the electronic states", "method": {"name": "r²SCAN, with Löwdin's projections of the states", "program": "our DFT code", "known_error": "In our tests on 61 crystals, our DFT code and VASP agreed within 0.05 eV on a centre and 1 point on a share nine times in ten, but another choice of orbitals often changes a share by 10 to 60% of itself, and typically moves a centre by 0.1 eV, or by 0.3 for an early metal's d and 0.7 for a metal's p."}, "notes": ["Our DFT code projects the states on free atoms' orbitals, made orthogonal by Löwdin's method, and our own script averages over energy, so counts and shares are approximate.", "A shell's centre is the mean energy of the middle 80% of its filled states, over all its element's atoms, and its marks are the means around their 10% and 90% points. Its count includes its share of the bonds, so a formally empty shell has one too.", "Energies are from the Fermi level, and states are counted down to −17 eV. A shell may have gaps between its marks, so its centre is a mean and needn't be a level. Weight in a distant band can pull a mark far out, and the centre too.", "Densities of states are of both spins, and are converged to about 5%, except beside narrow peaks and in dips. Those at the Fermi level are averaged over about 0.1 eV, so beside a steep edge they take in its tail.", "The rest of the states lies in shells that aren't named, such as most elements' outer s, or in no orbital, as between the atoms. Most metals' empty p shells aren't projected on, so their neighbours' counts and shares take in part of that weight.", "These states are calculated without spin–orbit coupling, which would split Ta 5d and W 5d.", "The remaining notes are on the crystal's structure and ground state.", "r²SCAN can give a metal moments that are too large, or that the real one lacks, and can choose the wrong order."], "structure": {"cell": {"a": 4.559, "b": 6.438, "c": 13.674}, "sites": [["Ta", "4g", 0, 0.2511, 0], ["Ta", "8l", 0, 0.2496, 0.3332], ["V", "2b", 0, 0.5, 0.5], ["W", "2c", 0.5, 0.5, 0], ["W", "4i", 0, 0, 0.1643], ["W", "4j", 0.5, 0, 0.3331]], "relaxed_in": "r²SCAN", "starting_structure": "a calculated one from the Alexandria database"}, "values": {"filled_shells": {"Ta 5d": {"electrons_per_atom": 4.0, "centre_eV": -2.12, "lower_mark_eV": -4.3, "upper_mark_eV": -0.5}, "V 3d": {"electrons_per_atom": 3.8, "centre_eV": -1.48, "lower_mark_eV": -3.5, "upper_mark_eV": -0.4}, "W 5d": {"electrons_per_atom": 5.0, "centre_eV": -2.03, "lower_mark_eV": -4.1, "upper_mark_eV": -0.5}}, "states_at_the_fermi_level_per_eV_per_atom": 0.66, "mean_states_per_eV_per_atom_in_ranges_from_the_fermi_level": {"−1.5 to 0 eV": 1.27, "−0.3 to 0 eV": 0.84, "0 to 0.3 eV": 0.54, "0 to 1.5 eV": 0.44}, "shares_at_the_fermi_level_percent": {"W 5d": 39, "Ta 5d": 34, "V 3d": 10, "the rest": 17}, "states_at_the_fermi_level_per_eV_per_atom_of_its_element": {"Ta 5d": 0.44, "V 3d": 0.79, "W 5d": 0.62}}, "ground_state": {"method": "r²SCAN", "program": "our DFT code", "energy_above_hull_meV_per_atom": 21, "magnetic_order": "antiferromagnetic"}, "notes_on_the_results": {"notes": ["Within 1.5 eV of the Fermi level the density of states, per eV and atom and averaged over about 0.1 eV, is highest (1.71) at −0.80 eV. It stays above half of that from −2.28 to −0.18 eV, which reaches beyond those 1.5 eV. Within 1.5 eV of the Fermi level it is lowest (0.32) at +1.40 eV."]}, "run_times": {"this_property": ["Our DFT code, r²SCAN single point with density of states (24 atoms, 180 k-points, 900-point k-mesh for the density of states, spin-polarised): 4.2 min on 16 vCPUs (Intel Xeon)."]}}